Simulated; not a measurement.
{"formula": "Y2C3", "space_group": "I-43d", "property": "dilute substitutional solute", "of": {"solute": "Cu"}, "method": {"name": "r²SCAN supercell, relaxed in a fixed cell and corrected for its strain", "program": "dft", "known_error": "In pure non-magnetic metals, plain r²SCAN missed 22 measured heats of solution by 0.13 eV on average and up to 0.5, 32 changes of volume by 0.6 Å³ and up to 3.8, with transition metals' the worst, and 18 bindings with a vacancy by 0.07 eV and up to 0.2, and all three heats at saturation were 0.3 to 0.7 eV too high; no compound was checked."}, "notes": ["One atom of Cu took the place of one of C or Y in a supercell of 80 atoms that repeats every 11.7 Å, and the atoms were relaxed in the fixed cell. Each of two unlike sites was calculated.", "Only the kinds of vacancy beside the solute were calculated, and the host's commonest may be another."], "caution": "Some of these results are doubtful; see the notes after them.", "values": {"replaces": "C", "heat_of_solution_from_its_element_eV": 1.69, "chemical_potential_of_the_replaced_atom_for_that_heat_from_its_element_eV": -0.32, "heat_of_solution_at_saturation_eV": 1.78, "change_of_volume_Å3_per_solute_atom": 8.0, "strongest_binding_with_a_neighbouring_vacancy_eV": 2.13, "that_vacancy_is_of": "C"}, "structure": {"cell": {"a": 8.243}, "sites": [["Y", "16c", 0.0501, 0.0501, 0.0501], ["C", "24d", 0.2944, 0, 0.25]], "relaxed_in": "r²SCAN", "starting_structure": "a calculated one from the Materials Project"}, "ground_state": {"method": "r²SCAN", "program": "dft", "energy_above_hull_meV_per_atom": 70, "magnetic_order": "none"}, "notes_on_the_results": {"notes": ["Its heat of solution on C is 1.69 eV, counted from fcc Cu (space group Fm-3m). By these energies the host lies above a mixture of other phases, and so can't grow in equilibrium. The conditions that those would set stand in for its growth, with a chemical potential, counted from the element at 0 K, of −0.32 eV for C. The heat would be 2.48 eV on Y. At saturation the heat on C is 1.78 eV, with chemical potentials, counted from the elements at 0 K, of −0.10 eV for Cu and −0.32 eV for C, in equilibrium with solid Y₃C₄ from the Materials Project, solid Y₄C₇ from the Materials Project and solid YCu₅ from the Materials Project. The higher the heat at saturation, the less dissolves. The host lies 70 meV per atom above its competing phases of other formulas, and is taken as level with them for the chemical potentials, which is a convention: setting them by the host and some of those phases could move a heat by many times that much.", "With the Cu on C, relaxing moves the nearest atom, C, by 0.14 Å outwards. The Cu ends 0.41 Å off the site, and as nearest neighbours has 1 C at 1.85 Å. By the cell's stress and the host's bulk modulus, each atom of Cu would swell the crystal by 8.0 Å³, or 57% of a mean atom's volume. For the fixed cell's strain, 0.02 eV has been taken off its energy there. The solute is set against the supercell relaxed without it, which lies 0.19 eV under the undistorted crystal. The Cu has next to no moment.", "On Y the Cu would change the volume by +1.3 Å³, ends 0.77 Å off the site, and has 3 C at 2.01 Å.", "Its binding energy with a vacancy of C at 1.33 Å is 2.13 eV, so they attract. There the Cu, which is on C, moves 0.66 Å towards the empty site, which is 50% of the way. That is counted from the solute and the vacancy in cells of their own, with every cell corrected for its strain. Each cell is also set against the host as that relaxes once the cell's defects are undone. Against the undistorted host, the binding of 2.13 eV would be 1.94 eV.", "A vacancy of C at 1.33 Å gains 2.13 eV beside the Cu, and alone takes only 0.36 eV in the growth for which the heat of solution is given. So by these energies the Cu would make its own vacancy, and dissolve more cheaply than the heat of solution says, which is for the lone atom.", "No site between the atoms was calculated. Each cell was relaxed again after the Cu, or a lone vacancy's neighbour, had been pushed 0.3 Å off its place, so that no symmetry could hold it. That lowered the cell's energy by 0.04 eV for the lone Cu on C, and the results above are for that form. A lower form may still have been missed. Zero-point motion and the entropy of vibrations are left out."]}, "run_times": {"this_property": ["Choice of a supercell: 3 s on 16 vCPUs (AMD EPYC).", "r²SCAN single point (20 atoms, 500 k-points): 27 s on 4 vCPUs (AMD EPYC).", "r²SCAN single point, 2 runs (5×5×5 k-mesh): 2.4 min (79 atoms) and 2.8 min (80 atoms) on 16 vCPUs (AMD EPYC).", "r²SCAN single point, 2 runs (20 atoms, 500 k-points): 39 to 48 s each on 4 vCPUs (Intel Xeon).", "r²SCAN single point, 12 runs: from 25 s (80 atoms, 16 k-points, spin-polarised) to 4.0 min (80 atoms, 5×5×5 k-mesh) on 16 vCPUs (AMD EPYC), summing to 23 min.", "r²SCAN relaxation in a fixed cell, 11 runs (16 k-points): from 32 s (80 atoms, 7 steps) to 89 s (80 atoms, 9 steps) on 16 vCPUs (AMD EPYC), summing to 11 min.", "r²SCAN relaxation in a fixed cell, 2 runs (16 k-points): 58 s (80 atoms, 6 steps) and 96 s (79 atoms, 11 steps) on 16 vCPUs (AMD EPYC).", "Together these used 11 vCPU-hours.", "Its runs, timed or not, include those on the perfect crystal, but not any shared ones behind its elements' energies and its competing phases."]}}